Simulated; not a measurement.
{"formula": "C11H4F3NS", "space_group": "P-1", "property": "orbital make-up of the electronic states", "method": {"name": "r²SCAN+rVV10, with Löwdin's projections of the states", "program": "our DFT code", "known_error": "In our tests on 61 crystals, our DFT code and VASP agreed within 0.05 eV on a centre and 1 point on a share nine times in ten, but another choice of orbitals often changes a share by 10 to 60% of itself, and typically moves a centre by 0.1 eV, or by 0.3 for an early metal's d and 0.7 for a metal's p."}, "notes": ["Our DFT code projects the states on free atoms' orbitals, made orthogonal by Löwdin's method, and our own script averages over energy, so counts and shares are approximate.", "A shell's centre is the mean energy of the middle 80% of its filled states, over all its element's atoms, and its marks are the means around their 10% and 90% points. Its count includes its share of the bonds, so a formally empty shell has one too.", "Energies are from the valence-band top, and states are counted down to −12 eV. A shell may have gaps between its marks, so its centre is a mean and needn't be a level. Weight in a distant band can pull a mark far out, and the centre too.", "The shares of the highest filled and the lowest empty state are means over any states that are degenerate with them. Those within 0.3 eV can differ, since a flatter band nearby can outweigh that state.", "The rest of the states lies in shells that aren't named, such as most elements' outer s, or in no orbital, as between the atoms.", "The remaining notes are on the crystal's structure and ground state.", "In a crystal of molecules, the gap in r²SCAN+rVV10 was typically 35 to 45% narrower than by G₀W₀ in our tests."], "caution": "Some of these results are doubtful; see the notes after them.", "structure": {"cell": {"a": 7.099, "b": 7.868, "c": 9.125, "alpha": 101.14, "beta": 97.84, "gamma": 114.17}, "sites": [["C", "2i", 0.1801, 0.1323, 0.2484], ["C", "2i", 0.1923, 0.2098, 0.4013], ["C", "2i", 0.2099, 0.2455, 0.1449], ["C", "2i", 0.2358, 0.4704, 0.7405], ["C", "2i", 0.2335, 0.404, 0.4517], ["C", "2i", 0.2508, 0.5168, 0.6017], ["C", "2i", 0.2501, 0.4385, 0.1921], ["C", "2i", 0.2605, 0.5151, 0.3451], ["C", "2i", 0.2811, 0.7641, 0.8669], ["C", "2i", 0.2874, 0.7077, 0.6041], ["C", "2i", 0.3034, 0.8341, 0.7396], ["H", "2i", 0.147, -0.0182, 0.2088], ["H", "2i", 0.1708, 0.122, 0.4813], ["H", "2i", 0.2012, 0.1827, 0.026], ["H", "2i", 0.2703, 0.5245, 0.1106], ["N", "2i", 0.2494, 0.5876, 0.8686], ["S", "2i", 0.3054, 0.7532, 0.4276], ["F", "2i", 0.2042, 0.2928, 0.7471], ["F", "2i", 0.2907, 0.8799, 0.9985], ["F", "2i", 0.3368, 0.0157, 0.7469]], "relaxed_in": "r²SCAN+rVV10", "starting_structure": "a measured one from the Crystallography Open Database"}, "values": {"filled_shells": {"C 2p": {"electrons_per_atom": 2.6, "centre_eV": -5.25, "lower_mark_eV": -10.1, "upper_mark_eV": -1.0}, "H 1s": {"electrons_per_atom": 0.7, "centre_eV": -5.68, "lower_mark_eV": -9.8, "upper_mark_eV": -3.1}, "N 2p": {"electrons_per_atom": 3.6, "centre_eV": -4.32, "lower_mark_eV": -10.4, "upper_mark_eV": -1.9}, "S 3p": {"electrons_per_atom": 3.8, "centre_eV": -3.56, "lower_mark_eV": -7.3, "upper_mark_eV": -0.3}, "F 2p": {"electrons_per_atom": 5.2, "centre_eV": -6.39, "lower_mark_eV": -9.6, "upper_mark_eV": -3.8}}, "shares_within_0.3_eV_of_the_valence_band_top_percent": {"C 2p": 70, "S 3p": 19, "F 2p": 8, "N 2p": 2, "the rest": 1}, "shares_within_0.3_eV_of_the_conduction_band_bottom_percent": {"C 2p": 81, "N 2p": 7, "S 3p": 4, "F 2p": 3, "the rest": 4}, "shares_of_the_highest_filled_state_percent": {"C 2p": 65, "S 3p": 19, "F 2p": 13, "N 2p": 2, "the rest": 1}, "shares_of_the_lowest_empty_state_percent": {"C 2p": 81, "S 3p": 7, "N 2p": 5, "F 2p": 2, "the rest": 5}}, "ground_state": {"method": "r²SCAN+rVV10", "program": "our DFT code", "energy_above_hull_meV_per_atom": 290, "magnetic_order": "none"}, "notes_on_the_results": {"notes": ["What a shell has below the lowest energy that is counted, as in the 2s bands of N, O and F, is left out, so its count can be short. That limit may run through a band here, so the marks and centres of C 2p and N 2p may depend on it."]}, "run_times": {"this_property": ["Our DFT code, r²SCAN+rVV10 single point with density of states (40 atoms, 48 k-points, 504-point k-mesh for the density of states): 83 s on 16 vCPUs (AMD EPYC)."]}}